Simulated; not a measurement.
{"material": "amorphous As₆Se₉₄", "family": "selector and phase-change alloys", "design": {"base": "Se", "second": "As", "second_percent": 6, "third": null, "third_percent": 0, "fourth": null, "fourth_percent": 0}, "nominal_atomic_percent": {"As": 6.0, "Se": 94.0}, "method": "One cell of this glass, which learned potentials quenched from the melt and DFT then relaxed. One cell's values scatter about the glass's. The melts were cooled under a load, which was chosen to bring six trial glasses near their measured densities. So fast a quench leaves more disorder than a real glass has, and the composition may really crystallise or unmix. VASP then calculated the cells in r²SCAN+rVV10 at one k-point, without spin. A cell counts as relaxed if no force is over 0.15 eV/Å. A learned potential proposes how the ions follow a strain or a field, and directions in which it slides are pinned. That can leave one cell's modulus a fifth too high. The moduli are Voigt's averages, an upper bound. Neighbours are counted within 0.4 Å of the sum of their covalent radii but not across four-membered rings, and their means are over the atoms. The mean bond length averages each kind of bond's median. The formation energy is from the elements' crystals and molecules, whose runs had their own cutoff and k-meshes, with no correction. The electrons' responses are plain r²SCAN's. The spectrum is of independent electrons on a finer mesh, with the empty bands raised by HSE06's shift. Tauc's line is fitted where α is 100,000 to 400,000 per cm. The index is at 1550 nm, from that spectrum alone. The index leaves out the defects' absorption, below the Tauc gap or under 0.25 eV in r²SCAN. A nearly gapless cell's index can be a fifth from the others'.", "check_against_measurements": {"summary": "Against measurements on chalcogenide films and glasses, this method's mean error, and its root-mean-square error in a change, were: density 3% low and 4% (32 cases, and 1 with no value); Young's modulus 14% low and 20% (32 cases); index 7% high and 11% (18 cases); dielectric constant κ 4% high and 24% (8 cases, and 2 with no value); Tauc gap 22% low and 29% (27 cases). Over amorphous materials of all sorts, they were 1% high and 2% for 50 bond lengths, and 1% high and 13% for 53 coordination numbers. Between like materials the Tauc gap did no better than predicting no change. There were too few cases to judge dielectric constant κ. No formation energy or thermal conductivity was compared.", "properties": {"density": {"bar": "met", "least_change_taken_as_resolved": "10%"}, "Young's modulus": {"bar": "missed, with an error in a change of 20%, against a bar of 13% and 44% for predicting no change", "least_change_taken_as_resolved": "22%"}, "refractive index": {"bar": "missed, with an error in a change of 11%, against a bar of 3.5% and 22% for predicting no change", "least_change_taken_as_resolved": "13%"}, "mean bond length": {"bar": "missed, with an error in a change of 2.7% among films, against a bar of 2% and 22% for predicting no change", "least_change_taken_as_resolved": "4%"}, "mean coordination number": {"bar": "missed, with an error in a change of 13% (15% among films), against a bar of 10% and 69% for predicting no change", "least_change_taken_as_resolved": "17%"}}, "failed": {"Tauc gap, between like materials": "an error in a change of 29%, against a bar of 9% and 24% for predicting no change"}}, "atoms_in_the_cell": {"As": 6, "Se": 94}, "density_g_per_cm3": 4.19, "youngs_modulus_gpa": 10.82, "mean_coordination": 2.06, "mean_bond_length_angstrom": 2.367, "formation_energy_ev_per_atom": 0.084, "static_dielectric_constant": 8.431, "refractive_index": 2.681, "tauc_gap_ev": 1.436, "bulk_modulus_gpa": 10.181, "shear_modulus_gpa": 4.09, "electronic_dielectric_constant": 7.092, "hse06_gap_between_levels_at_gamma_ev": 1.521, "failures": [], "structure_from_the_learned_potential": {"cubic_cell_side_angstrom": 14.626, "positions_angstrom": {"As": [[10.001, 9.607, 0.85], [1.976, 4.75, 0.038], [3.234, 3.668, 9.135], [9.093, 3.608, 13.592], [6.506, 7.39, 10.964], [2.458, 1.949, 5.04]], "Se": [[1.51, 2.852, 13.19], [8.432, 9.448, 7.119], [6.076, 6.736, 7.129], [0.924, 13.689, 12.727], [0.805, 7.365, 5.072], [5.431, 9.92, 8.899], [10.383, 12.869, 9.537], [11.283, 9.602, 5.773], [4.291, 9.199, 13.455], [1.019, 9.82, 0.03], [13.059, 0.013, 0.714], [8.995, 13.834, 12.698], [8.988, 2.488, 3.918], [11.904, 8.064, 7.448], [7.495, 1.284, 0.704], [4.319, 6.218, 3.724], [2.254, 12.889, 5.634], [12.84, 10.445, 9.897], [4.38, 4.805, 14.222], [9.605, 12.939, 7.277], [1.116, 6.564, 13.34], [0.76, 5.61, 11.185], [1.948, 13.69, 10.541], [8.238, 10.59, 14.143], [0.971, 10.201, 7.465], [13.131, 0.943, 7.122], [13.131, 5.554, 1.392], [13.252, 3.672, 4.567], [4.305, 7.359, 11.97], [10.31, 12.027, 3.668], [9.686, 7.118, 3.256], [14.442, 4.178, 8.311], [8.029, 4.24, 1.101], [9.192, 0.828, 2.304], [12.45, 1.058, 11.927], [7.67, 11.669, 7.605], [13.294, 12.592, 5.776], [6.825, 8.549, 5.681], [10.033, 1.504, 9.089], [7.151, 2.333, 10.714], [5.002, 1.526, 11.069], [1.83, 11.363, 1.57], [11.811, 4.276, 2.841], [11.075, 2.634, 10.888], [11.308, 5.949, 6.649], [12.392, 8.99, 13.195], [7.544, 5.001, 6.568], [1.886, 4.539, 7.296], [14.561, 1.579, 1.692], [11.812, 13.692, 4.189], [7.014, 12.876, 3.815], [0.546, 8.278, 2.824], [7.771, 7.423, 13.038], [4.079, 8.315, 2.654], [6.856, 9.744, 10.745], [1.835, 9.729, 9.6], [10.737, 5.366, 13.334], [4.787, 5.362, 9.411], [13.357, 10.45, 4.91], [14.489, 1.788, 8.876], [8.121, 6.516, 1.515], [3.624, 11.207, 9.823], [4.646, 2.79, 5.709], [8.112, 12.888, 0.018], [5.37, 14.055, 12.209], [11.239, 2.311, 7.245], [13.681, 10.832, 13.685], [9.431, 5.266, 7.931], [7.398, 4.28, 12.019], [2.633, 2.901, 2.825], [2.286, 8.918, 5.976], [11.415, 1.109, 14.136], [5.484, 8.74, 0.794], [4.463, 1.907, 7.878], [10.443, 10.597, 9.966], [6.147, 0.352, 4.736], [13.969, 1.47, 3.967], [2.246, 5.125, 3.656], [5.412, 1.761, 1.871], [8.122, 1.149, 5.674], [4.355, 11.907, 6.216], [9.839, 7.031, 11.965], [2.505, 14.384, 14.249], [3.573, 12.443, 0.434], [13.107, 8.426, 10.975], [5.112, 11.544, 4.032], [0.025, 13.594, 9.344], [14.31, 3.683, 11.988], [11.397, 11.394, 1.612], [2.888, 14.418, 3.98], [7.271, 13.278, 11.147], [8.752, 9.225, 2.906], [4.639, 2.496, 14.382], [12.984, 7.73, 2.337]]}}, "structure_relaxed_by_dft": {"cubic_cell_side_angstrom": 14.612, "positions_angstrom": {"As": [[10.089, 9.675, 0.839], [2.021, 5.061, 0.063], [3.098, 3.547, 8.863], [8.894, 3.481, 13.587], [6.787, 7.726, 10.908], [2.482, 1.895, 4.787]], "Se": [[1.273, 3.114, 13.343], [7.916, 9.64, 7.372], [5.747, 6.1, 7.459], [0.85, 13.767, 12.533], [0.881, 7.409, 5.291], [5.878, 10.232, 8.678], [10.189, 12.516, 9.848], [10.832, 9.042, 5.939], [4.522, 9.506, 13.446], [1.175, 9.879, 0.077], [12.968, 0.157, 0.583], [8.788, 13.942, 12.62], [9.347, 1.783, 3.73], [11.564, 7.838, 7.852], [7.205, 1.179, 0.587], [4.629, 6.394, 3.61], [2.157, 13.021, 5.293], [12.777, 10.337, 10.146], [4.387, 4.905, 14.084], [10.372, 12.431, 7.484], [1.33, 6.82, 13.202], [1.482, 5.755, 11.101], [1.984, 13.63, 10.356], [8.361, 10.502, 13.889], [1.259, 10.418, 7.476], [13.093, 0.876, 7.104], [13.294, 5.698, 1.46], [12.982, 3.65, 4.56], [4.648, 7.617, 12.073], [10.223, 12.235, 3.64], [9.709, 7.12, 3.057], [14.356, 4.255, 8.062], [7.981, 4.126, 1.18], [8.927, 0.295, 2.008], [12.354, 1.578, 11.967], [8.258, 12.065, 6.638], [13.31, 11.966, 5.824], [7.249, 8.402, 5.63], [9.953, 1.235, 9.121], [6.957, 2.535, 10.638], [4.85, 1.669, 11.011], [1.953, 11.5, 1.551], [11.813, 4.361, 2.702], [10.76, 2.778, 10.755], [11.102, 5.578, 7.462], [12.563, 8.819, 13.369], [7.442, 4.515, 7.135], [1.848, 4.386, 6.982], [14.385, 1.811, 1.565], [11.955, 13.502, 4.389], [6.439, 12.6, 3.466], [0.675, 8.377, 3.052], [8.109, 7.46, 12.925], [4.239, 8.489, 2.583], [6.971, 10.125, 10.733], [1.64, 9.99, 9.779], [10.721, 5.114, 13.491], [4.579, 5.385, 9.377], [12.8, 9.9, 4.96], [14.247, 2.044, 8.814], [8.014, 6.417, 1.472], [3.317, 11.405, 10.411], [4.647, 2.784, 5.493], [7.836, 12.739, 14.387], [5.234, 14.067, 11.955], [11.015, 1.971, 7.18], [13.726, 10.755, 13.792], [9.127, 5.123, 8.669], [7.26, 4.404, 12.062], [2.538, 3.122, 2.687], [2.479, 8.79, 6.251], [11.209, 1.186, 14.093], [5.726, 9.077, 0.817], [4.489, 1.951, 7.678], [10.382, 10.253, 10.357], [6.189, 0.073, 4.478], [13.954, 1.535, 3.838], [2.553, 5.311, 3.684], [5.212, 1.843, 1.812], [8.212, 0.625, 5.527], [4.169, 12.643, 6.484], [10.126, 6.705, 11.909], [2.432, 14.515, 14.038], [3.569, 12.616, 0.261], [13.312, 8.322, 11.121], [5.342, 11.169, 5.176], [0.181, 13.168, 9.141], [14.544, 4.1, 11.696], [11.249, 11.644, 1.512], [2.918, 14.443, 3.58], [7.196, 13.458, 10.889], [8.797, 9.259, 2.873], [4.491, 2.582, 14.294], [13.105, 7.845, 2.477]]}}, "run_times": ["melt and quench on a learned NEP in LAMMPS, and an anneal on PET-MAD-S 1.6, 6 runs (100 atoms): 1,048 to 1,594 s each on 4 vCPUs (AMD EPYC).", "r²SCAN+rVV10 relaxation in VASP, 6 runs (100 atoms): 586 to 2,111 s each on 16 vCPUs (AMD EPYC, Intel Xeon).", "r²SCAN response to a field in VASP, 4 runs (100 atoms): 2,051 to 4,631 s each on 16 vCPUs (AMD EPYC).", "r²SCAN+rVV10 force constants in VASP, 4 runs (100 atoms): 501 to 1,090 s each on 16 vCPUs (AMD EPYC, Intel Xeon).", "r²SCAN+rVV10 elastic constants in VASP, 6 runs (100 atoms): 676 to 1,736 s each on 16 vCPUs (AMD EPYC, Intel Xeon).", "HSE06 levels in VASP, 4 runs (100 atoms): 223 to 815 s each on 16 vCPUs (AMD EPYC).", "r²SCAN optical spectrum in VASP, 4 runs (100 atoms): 659 to 745 s each on 16 vCPUs (AMD EPYC)."]}